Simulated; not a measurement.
{"material": "amorphous Hf₃₀La₃₀Al₂₁Si₁₉ oxide", "family": "amorphous high-κ oxides", "design": {"base": "Al", "second": "Si", "second_percent": 19, "third": "Hf", "third_percent": 30, "fourth": "La", "fourth_percent": 30, "nitrogen": 0}, "nominal_atomic_percent": {"Al": 7.65, "Hf": 10.93, "La": 10.93, "O": 63.57, "Si": 6.92}, "method": "One cell of this glass, which learned potentials quenched from the melt and DFT then relaxed. One cell's values scatter about the glass's. Springs kept the hot anions from pairing. So fast a quench leaves more disorder than a real glass has, and the composition may really crystallise or unmix. VASP then calculated the cells in r²SCAN+rVV10 at one k-point, without spin. A cell counts as relaxed if no force is over 0.15 eV/Å. A learned potential proposes how the ions follow a strain or a field, and directions in which it slides are pinned. That can leave one cell's modulus a fifth too high. The moduli are Voigt's averages, an upper bound. Neighbours are counted within 1.32 times the cation's usual distance to its three nearest anions, and their means are over the cations. The mean bond length averages each kind of bond's median. The formation energy is from the elements' crystals and molecules, whose runs had their own cutoff and k-meshes, with no correction. The electrons' responses are plain r²SCAN's. The spectrum is of independent electrons on a finer mesh, with the empty bands raised by HSE06's shift. Tauc's line is fitted where α is 30,000 to 200,000 per cm, and no gap is given where it ends well below the cells' lowest transitions. The index is at 633 nm, from ε∞ in a finite field, with that spectrum's dispersion.", "check_against_measurements": {"summary": "Against measurements on dense films and bulk glasses of oxides and oxynitrides, this method's mean error, and its root-mean-square error in a change, were: density 1% low and 5% (45 cases); Young's modulus 18% low and 21% (29 cases); index 1% high and 3% (34 cases); dielectric constant κ 3% low and 37% (76 cases); Tauc gap 13% low and 23% (31 cases, and 1 with no value). Over amorphous materials of all sorts, they were 1% high and 2% for 50 bond lengths, and 1% high and 13% for 53 coordination numbers. No formation energy or thermal conductivity was compared.", "properties": {"density": {"bar": "met", "least_change_taken_as_resolved": "12%"}, "Young's modulus": {"bar": "missed, with an error in a change of 21% (23% among films), against a bar of 11% and 64% for predicting no change", "least_change_taken_as_resolved": "26%"}, "refractive index": {"bar": "missed, with an error in a change of 4.1% among films, against a bar of 3.5% and 19% for predicting no change", "least_change_taken_as_resolved": "7%"}, "dielectric constant κ": {"bar": "missed, with an error in a change of 37% (45% among films), against a bar of 15% and 90% for predicting no change", "least_change_taken_as_resolved": "57%"}, "Tauc gap": {"bar": "missed, with an error in a change of 23%, against a bar of 9% and 39% for predicting no change", "least_change_taken_as_resolved": "26%"}, "mean bond length": {"bar": "missed, with an error in a change of 2.7% among films, against a bar of 2% and 22% for predicting no change", "least_change_taken_as_resolved": "4%"}, "mean coordination number": {"bar": "missed, with an error in a change of 13% (15% among films), against a bar of 10% and 69% for predicting no change", "least_change_taken_as_resolved": "17%"}}}, "known_limit": "In the comparison with measurements, five of nine films with much La or Zr had a calculated κ of 1.6 to 1.8 times the measured one, though two of LaLuO₃ had a third too little. So a rise in κ that comes from adding either may not be real.", "atoms_in_the_cell": {"Al": 8, "Hf": 11, "La": 12, "O": 66, "Si": 7}, "density_g_per_cm3": 5.899, "youngs_modulus_gpa": 92.163, "mean_coordination": 5.553, "mean_bond_length_angstrom": 2.143, "formation_energy_ev_per_atom": -3.514, "bulk_modulus_gpa": 88.82, "shear_modulus_gpa": 34.725, "failures": [], "structure_from_the_learned_potential": {"cubic_cell_side_angstrom": 11.307, "positions_angstrom": {"Al": [[8.508, 5.458, 7.474], [3.044, 4.977, 10.41], [6.791, 3.83, 9.448], [10.316, 0.217, 5.008], [0.203, 0.512, 7.488], [9.608, 10.448, 9.175], [0.835, 9.162, 5.685], [7.813, 8.128, 2.587]], "Hf": [[4.817, 1.742, 10.318], [11.006, 5.684, 5.789], [9.92, 10.176, 1.31], [0.469, 1.933, 1.869], [9.163, 2.298, 8.187], [9.182, 3.009, 5.184], [2.66, 5.397, 7.408], [5.735, 4.622, 0.711], [1.536, 2.205, 9.442], [8.72, 8.423, 6.099], [5.745, 3.412, 6.674]], "La": [[6.11, 10.195, 0.512], [6.582, 10.377, 8.125], [11.179, 7.946, 8.645], [8.366, 2.529, 1.523], [4.247, 1.502, 2.707], [2.448, 10.486, 11.284], [1.891, 2.566, 5.442], [7.252, 11.225, 4.107], [1.826, 5.356, 2.942], [5.463, 7.375, 4.809], [8.893, 5.824, 10.974], [5.755, 7.141, 8.884]], "O": [[0.237, 0.394, 3.587], [1.274, 1.654, 0.093], [7.603, 8.244, 4.305], [7.7, 2.486, 6.593], [10.933, 1.876, 8.928], [11.044, 6.4, 3.825], [3.738, 6.952, 2.953], [6.122, 7.717, 2.176], [10.273, 1.479, 6.405], [2.056, 4.084, 9.151], [5.912, 5.0, 5.113], [2.008, 5.709, 0.333], [1.495, 9.328, 4.068], [5.639, 2.744, 8.589], [3.629, 6.01, 9.112], [8.535, 3.584, 9.563], [9.202, 1.364, 4.059], [6.686, 1.087, 2.216], [10.954, 3.849, 4.82], [1.821, 5.194, 5.357], [0.001, 10.575, 8.74], [2.444, 0.056, 2.347], [1.999, 2.927, 2.978], [3.112, 0.992, 9.579], [0.639, 10.019, 1.528], [6.537, 5.377, 10.256], [3.726, 3.805, 6.73], [3.923, 9.357, 5.679], [4.287, 9.13, 8.324], [1.616, 1.561, 7.459], [7.821, 3.711, 3.82], [10.855, 7.99, 6.056], [9.088, 7.055, 1.916], [6.434, 2.891, 11.075], [8.898, 6.531, 8.768], [4.622, 6.314, 0.53], [6.602, 8.848, 10.037], [10.651, 3.452, 1.688], [11.06, 6.44, 10.498], [9.676, 4.165, 7.031], [4.079, 8.898, 0.96], [8.957, 6.317, 5.977], [5.307, 3.976, 2.638], [6.836, 4.848, 7.716], [6.022, 0.248, 9.949], [5.684, 11.242, 6.097], [4.002, 3.674, 11.117], [0.464, 7.179, 1.62], [5.002, 10.593, 3.683], [7.992, 9.783, 1.965], [4.352, 0.592, 0.614], [9.66, 9.673, 10.755], [1.516, 8.269, 10.615], [10.021, 0.802, 1.287], [3.837, 7.031, 6.721], [3.315, 0.736, 5.036], [9.064, 10.292, 5.319], [8.564, 0.497, 8.816], [7.625, 4.74, 1.278], [9.046, 9.253, 7.97], [6.765, 8.162, 6.787], [0.717, 5.978, 7.537], [0.323, 10.789, 6.028], [1.847, 8.728, 7.089], [10.227, 8.932, 3.042], [5.629, 2.533, 4.759]], "Si": [[4.543, 7.501, 1.635], [4.398, 10.862, 5.177], [10.521, 7.406, 2.674], [0.992, 6.961, 0.071], [1.251, 10.5, 3.005], [3.449, 8.618, 7.077], [6.208, 3.861, 3.978]]}}, "structure_relaxed_by_dft": {"cubic_cell_side_angstrom": 11.28, "positions_angstrom": {"Al": [[8.484, 5.444, 7.444], [3.048, 4.96, 10.4], [6.784, 3.813, 9.421], [10.291, 0.223, 4.988], [0.206, 0.521, 7.472], [9.601, 10.426, 9.153], [0.835, 9.143, 5.681], [7.781, 8.109, 2.581]], "Hf": [[4.822, 1.732, 10.295], [10.989, 5.67, 5.782], [9.901, 10.139, 1.302], [0.465, 1.912, 1.849], [9.155, 2.301, 8.155], [9.155, 3.015, 5.162], [2.656, 5.379, 7.402], [5.72, 4.612, 0.706], [1.547, 2.202, 9.415], [8.698, 8.395, 6.074], [5.723, 3.391, 6.661]], "La": [[6.088, 10.168, 0.539], [6.583, 10.348, 8.118], [11.127, 7.922, 8.636], [8.337, 2.535, 1.541], [4.226, 1.507, 2.697], [2.438, 10.457, 11.216], [1.879, 2.561, 5.425], [7.233, 11.223, 4.109], [1.797, 5.321, 2.929], [5.413, 7.399, 4.799], [8.9, 5.759, 10.938], [5.741, 7.12, 8.882]], "O": [[0.235, 0.383, 3.569], [1.261, 1.613, 0.077], [7.572, 8.231, 4.297], [7.683, 2.477, 6.562], [10.915, 1.889, 8.906], [11.011, 6.384, 3.819], [3.724, 6.924, 2.941], [6.097, 7.718, 2.158], [10.259, 1.494, 6.38], [2.047, 4.086, 9.146], [5.875, 5.016, 5.104], [2.021, 5.695, 0.356], [1.523, 9.302, 4.073], [5.626, 2.73, 8.577], [3.644, 5.981, 9.102], [8.528, 3.576, 9.544], [9.195, 1.377, 4.031], [6.659, 1.102, 2.213], [10.934, 3.841, 4.794], [1.821, 5.175, 5.359], [0.026, 10.571, 8.738], [2.433, 0.057, 2.324], [1.992, 2.914, 2.956], [3.123, 0.983, 9.54], [0.638, 9.979, 1.516], [6.529, 5.358, 10.231], [3.715, 3.784, 6.73], [3.91, 9.347, 5.7], [4.267, 9.127, 8.349], [1.623, 1.566, 7.443], [7.781, 3.705, 3.811], [10.829, 7.967, 6.033], [9.075, 7.063, 1.908], [6.438, 2.888, 11.054], [8.895, 6.51, 8.738], [4.613, 6.3, 0.508], [6.601, 8.823, 10.03], [10.647, 3.458, 1.646], [11.047, 6.414, 10.492], [9.655, 4.151, 7.006], [4.047, 8.879, 0.947], [8.935, 6.295, 5.951], [5.263, 3.986, 2.63], [6.819, 4.828, 7.7], [6.054, 0.253, 9.952], [5.671, 11.242, 6.098], [3.991, 3.643, 11.105], [0.478, 7.18, 1.628], [4.999, 10.546, 3.686], [7.979, 9.767, 1.975], [4.344, 0.581, 0.607], [9.65, 9.628, 10.72], [1.529, 8.247, 10.579], [9.984, 0.797, 1.277], [3.819, 7.024, 6.729], [3.294, 0.732, 5.011], [9.029, 10.285, 5.321], [8.557, 0.491, 8.756], [7.595, 4.761, 1.304], [9.049, 9.234, 7.941], [6.752, 8.144, 6.787], [0.714, 5.962, 7.533], [0.315, 10.768, 6.016], [1.826, 8.722, 7.108], [10.222, 8.933, 3.067], [5.593, 2.532, 4.741]], "Si": [[4.522, 7.483, 1.622], [4.387, 10.841, 5.175], [10.506, 7.407, 2.677], [1.009, 6.946, 0.084], [1.257, 10.459, 2.993], [3.431, 8.608, 7.1], [6.166, 3.873, 3.972]]}}, "run_times": ["melt and quench on the learned potential PET-MAD-S 1.6 (with VASP's single points, to correct its pressure), 6 runs (99 to 104 atoms): 7,572 to 10,448 s each on 4 vCPUs (AMD EPYC).", "r²SCAN+rVV10 relaxation in VASP, 6 runs (99 to 104 atoms): 386 to 791 s each on 16 vCPUs (AMD EPYC).", "r²SCAN response to a field in VASP, 4 runs (99 to 104 atoms): 2,423 to 3,012 s each on 16 vCPUs (AMD EPYC).", "r²SCAN+rVV10 force constants in VASP, 4 runs (99 to 104 atoms): 949 to 1,800 s each on 16 vCPUs (AMD EPYC, Intel Xeon).", "r²SCAN+rVV10 elastic constants in VASP, 6 runs (99 to 104 atoms): 1,195 to 4,028 s each on 16 vCPUs (AMD EPYC).", "HSE06 levels in VASP, 4 runs (99 to 104 atoms): 286 to 540 s each on 16 vCPUs (AMD EPYC).", "r²SCAN optical spectrum in VASP, 4 runs (99 to 104 atoms): 640 to 1,458 s each on 16 vCPUs (AMD EPYC, Intel Xeon)."]}